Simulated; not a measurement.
{"formula": "CsPbI2Br", "space_group": "Pnma", "property": "relaxed structure and ground state", "method": {"name": "PBEsol", "program": "VASP 6.6.1", "in_general": "The crystal is relaxed with density functional theory in VASP, a plane-wave PAW code, using PBEsol, a GGA functional, with spin. DFT starts from a learned potential's guess (PET-MAD or PET-OMat) where that lies near the starting structure, and from the starting structure too where the guess goes far. A few collinear magnetic orders are tried wherever a moment survives, and the relaxation keeps the starting symmetry unless such an order lowers it. All this is at 0 K, for perfectly ordered crystals, without zero-point energy, spin–orbit coupling, a Hubbard U or long-range dispersion forces. VASP gives the energies, forces and stresses, and our own optimiser moves the atoms and the cell, with the stress corrected for the finite cutoff.", "caveats": ["Spin–orbit coupling, which is left out, may narrow this gap. In our tests on 186 insulators with lead, pooled over methods from PBE and r²SCAN to hybrids and G₀W₀, it took 0.3 eV off the gap in the median, and up to 1.4.", "The real perovskite has I and Br mixed. This is an ordered model of it."]}, "values": {"volume_Å3_per_atom": 43.89, "density_g_per_cm3": 5.1, "formation_energy_eV_per_atom": -1.095, "band_gap_eV": 1.7, "least_direct_gap_eV": 1.7, "magnetic_order": "none"}, "structure": {"cell": {"a": 8.93, "b": 11.546, "c": 8.514}, "sites": [["Cs", "4c", 0.0798, 0.25, 0.5041], ["Pb", "4a", 0, 0, 0], ["I", "8d", 0.2035, 0.5476, 0.6991], ["Br", "4c", 0.4772, 0.25, 0.5868]], "relaxed_in": "PBEsol", "starting_structure": "a guess, made by putting Br on a third of the I sites of the black orthorhombic CsPbI3 from the Crystallography Open Database", "before_relaxation": {"space_group": "Pnma", "cell": {"a": 8.708, "b": 12.264, "c": 8.427}, "sites": [["Cs", "4c", 0.0616, 0.25, 0.4799], ["Pb", "4a", 0, 0, 0], ["I", "8d", 0.1987, 0.5327, 0.6955], ["Br", "4c", 0.497, 0.25, 0.5646]]}}, "notes_on_the_results": {"notes": ["Relaxed CsPbI₂Br: space group Pnma, 20 atoms in the primitive cell, 43.89 Å³ per atom, 5.10 g/cm³", "Neighbours: Cs has 2 Br at 3.60 and 3.62 Å and 6 I (2 at 3.85, 2 at 3.97 and 2 at 3.99 Å). Pb has 2 Br at 2.99 Å and 4 I at 3.19 Å [PbBr₂I₄ octahedron]. I has 2 Pb at 3.19 Å (150° apart) and 3 Cs (1 at 3.85, 1 at 3.97 and 1 at 3.99 Å). Br has 2 Pb at 2.99 Å (150° apart) and 2 Cs at 3.60 and 3.62 Å.", "DFT ends in this structure both from the starting structure and from a learned potential's guess.", "Formation energy: −1.095 eV per atom, from bcc Cs (space group Im-3m), fcc Pb (space group Fm-3m), solid I₂ (space group Cmce) and solid Br₂ (space group Cmce).", "Magnetism: no moments survive from a start with parallel spins.", "Band gap (PBEsol): 1.70 eV, direct, at Γ. Spin–orbit coupling, which is left out, may narrow this gap. In our tests on 186 insulators with lead, pooled over methods from PBE and r²SCAN to hybrids and G₀W₀, it took 0.3 eV off the gap in the median, and up to 1.4."]}, "run_times": {"this_calculation": ["The learned potential PET-MAD, first guess at the structure, which DFT may not use (20 atoms): 11 s on 4 vCPUs (AMD EPYC).", "VASP, PBEsol single point, 2 runs (20 atoms, 8 k-points, spin-polarised, light settings): 2.1 to 2.4 min each on 32 vCPUs (AMD EPYC).", "The learned potential PET-OMat, finite-difference Hessian to precondition DFT's relaxation, 3 runs (20 atoms): 9 s each on 4 vCPUs (AMD EPYC), summing to 27 s.", "VASP, PBEsol relaxation, 3 runs (20 atoms): from 4.2 min (8 k-points, 4 steps) to 7.0 min (4 k-points, 7 steps) on 32 vCPUs (AMD EPYC), summing to 18 min.", "VASP, PBEsol single point with band energies (20 atoms, 18 k-points, bands at 51 k-points): 8.3 min on 32 vCPUs (AMD EPYC).", "Together these used 16 vCPU-hours."]}}